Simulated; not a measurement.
{"formula": "NbS2Cl2", "space_group": "C2/m", "property": "an insulator's gap by self-consistent GW, with excitons in the screening", "method": {"name": "QSGW with the vertex, starting from the crystal as relaxed in r²SCAN+rVV10", "program": "VASP 6.6.1; our DFT code", "as_run": ["QSGW with the vertex, by VASP on top of our DFT code's G₀W₀, on the structure that r²SCAN+rVV10 relaxed in our DFT code, without spin–orbit coupling or phonons. Starting from HSE06, the levels and orbitals are iterated in both G and the screening, first plainly and then with the attraction between electrons and holes in the screening."], "in_general": "Quasiparticle self-consistent GW, with a vertex that adds the attraction between electrons and holes to its screening, and so removes most of plain QSGW's excess. A like method missed measured gaps by 0.3 eV on average over 101 crystals (Großmann and colleagues, 2025). Spin–orbit coupling and phonons, which both narrow gaps, are left out. Our DFT code calculates the first step and VASP the further cycles. Our own scripts extrapolate the first step in plane waves and k-points, add the cycles' change, corrected for their coarse mesh, and interpolate onto denser bands.", "caveats": ["The vertex's step is from 8 k-points, with 31 filled bands and 40 empty ones. The numerical error is about ±0.37 eV, its largest part from the vertex's bands and cycles."]}, "notes": ["QSGW with the vertex, by VASP on top of our DFT code's G₀W₀, on the structure that r²SCAN+rVV10 relaxed in our DFT code, without spin–orbit coupling or phonons. Starting from HSE06, the levels and orbitals are iterated in both G and the screening, first plainly and then with the attraction between electrons and holes in the screening.", "The attraction between electrons and holes makes the electrons screen more strongly, and that is what narrows the gap."], "structure": {"cell": {"a": 6.258, "b": 11.107, "c": 6.666, "beta": 110.84}, "sites": [["Nb", "4g", 0, 0.129, 0], ["S", "4i", 0.1513, 0, 0.326], ["S", "4i", 0.3448, 0, 0.1413], ["Cl", "8j", 0.2235, 0.2075, 0.769]], "relaxed_in": "r²SCAN+rVV10", "starting_structure": "a measured one from the Crystallography Open Database"}, "values": {"band_gap_by_QSGW_with_the_vertex_in_eV": null, "least_direct_gap_by_QSGW_with_the_vertex_in_eV": null}, "notes_on_the_results": {"notes": ["Band gap by QSGW with the vertex: not settled. It is roughly 2.9 eV, but the error is too large to count it.", "Between the two edge states HSE06 gives a gap of 2.40 eV, one step of GW from it gives 3.14, QSGW gives 3.38 and QSGW with the vertex gives 2.95."]}, "run_times": {"this_calculation": ["Our DFT code, G₀W₀@HSE06 quasiparticle energies with their ground state (10 atoms, 12 k-points, 531 bands, 100 eV screening cutoff): 80 s on 4 vCPUs (AMD EPYC).", "Our DFT code, G₀W₀@HSE06 quasiparticle energies with their ground state (10 atoms, 3×3×3 k-mesh, 531 bands, 100 eV screening cutoff): 20 s on 16 vCPUs (AMD EPYC).", "Our DFT code, G₀W₀@r²SCAN quasiparticle energies with their ground state, 3 runs (10 atoms, 3 k-points): from 13 s (531 bands, 100 eV screening cutoff) to 36 s (1,081 bands, 165 eV screening cutoff) on 4 vCPUs (AMD EPYC), summing to 70 s.", "Our DFT code, G₀W₀@r²SCAN quasiparticle energies with their ground state (10 atoms, 3 k-points, 2,100 bands, 260 eV screening cutoff): 15 s on 16 vCPUs (AMD EPYC).", "Our DFT code, r²SCAN+rVV10 single point with band energies (10 atoms, 45 k-points, bands at 11 k-points): 8 s on 4 vCPUs (AMD EPYC)."]}}